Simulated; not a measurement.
{"formula": "Rb2PuCl6", "space_group": "Cmc2_1", "property": "magnetic ground state among collinear orders", "method": {"name": "r²SCAN+U (U = 1 eV on Pu)", "program": "dft", "known_error": "Our tests don't give its error for the magnetic order of a compound of Np or Pu, and it can choose the wrong order, or give one to a crystal that really has none."}, "notes": ["The moments are spins alone, and a site's is that within a sphere whose radius is about 0.4 of its atom's shortest bond.", "The values with spin–orbit coupling rest on a further run, with no atom moved and the spins started along c. All the others leave it out.", "The moments on plutonium are the spins alone, without the orbital moment, which opposes the spin and is usually as large or larger. The real moments on plutonium, and their order, may be quite different, or they may vanish."], "caution": "Some of these results are doubtful; see the notes after them.", "values": {"magnetic_order": "ferromagnetic", "kind_of_order_is_decided_in_this_method": false, "net_moment_μB_per_formula_unit": 4.0, "magnetisation_T": 0.17, "site_moments_μB": {"Pu": 3.86}, "with_spin_orbit": {"sizes_of_spin_moments_μB": {"Pu": 3.67}, "net_spin_moment_μB_per_formula_unit": 3.86}, "without_it_on_the_same_k_points": {"sizes_of_spin_moments_μB": {"Pu": 3.86}, "net_spin_moment_μB_per_formula_unit": 4.0}, "list_of_orders": [{"order": "spins opposed in half of the Pu–Pu pairs at 7.25 Å, all at 7.34 Å and none at 7.38 Å", "energy_meV_per_magnetic_atom": -0.7}, {"order": "spins opposed in half of the Pu–Pu pairs at 7.25 Å, all at 7.34 Å and half at 7.38 Å", "energy_meV_per_magnetic_atom": -0.7}, {"order": "spins opposed in half of the Pu–Pu pairs at 7.25 Å, all at 7.34 Å and all at 7.38 Å", "energy_meV_per_magnetic_atom": -0.6}, {"order": "spins opposed in half of the Pu–Pu pairs at 7.25 Å, none at 7.34 Å and half at 7.38 Å", "energy_meV_per_magnetic_atom": -0.6}, {"order": "spins opposed in all of the Pu–Pu pairs at 7.25 Å, none at 7.34 Å and none at 7.38 Å", "energy_meV_per_magnetic_atom": -0.5}, {"order": "parallel spins", "energy_meV_per_magnetic_atom": 0}]}, "structure": {"cell": {"a": 7.336, "b": 12.961, "c": 11.817}, "sites": [["Rb", "4a", 0, 0.0021, 0], ["Rb", "4a", 0, 0.3382, 0.2476], ["Pu", "4a", 0, 0.3297, 0.8634], ["Cl", "4a", 0, 0.1642, 0.7389], ["Cl", "4a", 0, 0.488, 0.9986], ["Cl", "8b", 0.2442, 0.076, 0.2516], ["Cl", "8b", 0.244, 0.2387, 0.9877]], "relaxed_in": "r²SCAN+U (U = 1 eV on Pu)", "starting_structure": "a calculated one from the Materials Project"}, "ground_state": {"method": "r²SCAN+U", "program": "dft", "energy_above_hull_meV_per_atom": 0}, "notes_on_the_results": {"notes": ["By their coarse meshes of k-points, the list's energies can be several meV off.", "The crystal's relaxation began in space group P6_3mc with 18 atoms in the primitive cell, and didn't keep that symmetry.", "The magnetic order is undecided, since the lowest states are too close to rank with confidence. One of them has opposed spins and no net moment, and the values are for another. The spins lie 7.3 Å or more apart and hardly couple, so they would be paramagnetic at all but the lowest temperatures.", "This is the lowest state found from nine collinear starts. The list's distances and energies, per Pu, are from rougher runs with fewer k-points, on the structure relaxed from parallel spins. With the full k-points, and relaxed only where that promised a gain, the best other state lies within 0.1 meV per Pu of it. The gap depends on the order: in r²SCAN+U and on the same k-points, another state, with opposed spins and no net moment, has a gap that is 0.07 eV wider. In the rougher runs, an opposed order at −0.3 meV per Pu has a gap in r²SCAN+U that is 0.17 eV wider than parallel spins'. The list leaves out further states, from −0.3 up.", "The electrons with a U may settle in several states, and this is the lowest that a search found in this cell. The orbitals with a U have less symmetry than the starting structure, and the atoms were free to follow. An order of f orbitals can distort a crystal far more here than it really does. A run that starts from free atoms' orbitals, with high parallel spins, ends instead in another insulating state. That lies 24 meV per atom above the lowest state that a search of the orbitals finds, with both on a starting guess that a learned potential had relaxed and DFT hadn't."]}}